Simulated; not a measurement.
{"formula": "AgNiCl4", "space_group": "P2/m", "property": "effective masses", "method": {"name": "r²SCAN+U+rVV10 without spin–orbit coupling or phonons, as the bare bands' conductivity masses, averaged over each edge's carriers at 300 K", "program": "The DFT code and BoltzTraP2 26.3.1", "known_error": "We have no test on magnets, whose masses depend strongly on the functional and the U."}, "notes": ["The layers lie in the bc plane.", "A carrier's mass is the harmonic mean over directions.", "The distance to the next band is the least at one k-point, among the states within 0.1 eV of the edge.", "The moments are held in their order, which a real crystal may have lost at 300 K. Another order, even of nearly the same energy, can halve or double a heavy mass.", "These masses can depend strongly on the U, and with the same U two codes differed by a quarter in one of our tests. Real carriers in such a crystal may hop as small polarons, which are left out.", "The remaining notes are on the crystal's structure and ground state.", "r²SCAN+U+rVV10 can choose the wrong magnetic order, or give one to a crystal that really has none."], "caution": "Some of these results are doubtful; see the notes after them.", "values": {"electron_mass_mₑ": 1.9, "electron_masses_by_direction_mₑ": {"along b": 1.1, "along c": 1.8, "normal to the bc plane": 22}, "electron_mass_within_layers_mₑ": 1.3, "electron_density_of_states_mass_mₑ": 4.5, "effective_density_of_conduction_states_at_300_K_per_cm3": 2.4e+20, "distance_to_the_next_conduction_band_of_its_spin_eV": 2.67, "hole_mass_mₑ": 1.6, "hole_masses_by_direction_mₑ": {"at 2° from c": 0.75, "along b": 2.4, "at 2° from the normal to the bc plane": 12}, "hole_mass_within_layers_mₑ": 1.1, "hole_density_of_states_mass_mₑ": 2.9, "effective_density_of_valence_states_at_300_K_per_cm3": 1.3e+20, "distance_to_the_next_valence_band_of_its_spin_eV": 0.06}, "structure": {"cell": {"a": 6.173, "b": 3.506, "c": 6.565, "beta": 114.14}, "sites": [["Ag", "1a", 0, 0, 0], ["Ni", "1f", 0, 0.5, 0.5], ["Cl", "2m", 0.2494, 0, 0.7213], ["Cl", "2n", 0.2328, 0.5, 0.2697]], "relaxed_in": "r²SCAN+U+rVV10 (U = 2.4 eV on Ni)", "starting_structure": "a calculated one from the Alexandria database"}, "ground_state": {"method": "r²SCAN+U+rVV10", "program": "dft", "energy_above_hull_meV_per_atom": 33, "magnetic_order": "antiferromagnetic"}, "notes_on_the_results": {"notes": ["The gap of these bands, 0.10 eV, is well under HSE06's, 0.93, but HSE06 can overstate the gaps of such compounds, so either may be the nearer.", "The real crystal may be a metal, without these band edges.", "The magnetic cell is twice as large as the crystal's primitive cell. That folds the bands, so the next band can be the same one, brought from another wavevector.", "The remaining notes are on the crystal's structure and ground state.", "The crystal has moments on Ag, which has no U, and in our tests on such compounds so narrow a gap in r²SCAN+U+rVV10 was typically a seventh of HSE06's."]}, "run_times": {"this_property": ["r²SCAN+U+rVV10 single point with band energies, 6 runs (12 atoms, 336 k-points, spin-polarised): from 24 s (bands at 1 k-point) to 65 s (bands at 64 k-points) on 16 vCPUs (Intel Xeon), summing to 4.6 min.", "BoltzTraP2, band interpolation and Boltzmann transport (12 atoms, 10 bands, 580 irreducible k-points): 10 s on 4 vCPUs (AMD EPYC).", "Together these used 74 vCPU-minutes."]}}